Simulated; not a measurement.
{"formula": "K2Se", "space_group": "Fm-3m", "property": "spin–orbit splittings at the band edges", "method": {"name": "r²SCAN with spin–orbit coupling", "program": "dft", "known_error": "In our tests on 11 semiconductors with no atom heavier than tellurium, r²SCAN's split-off energies were typically 5% under the measured ones (in Carrier and Wei, arXiv:cond-mat/0403409), while its gaps are usually too narrow, and its spin splittings have had only one test against measurement (Sakano et al., arXiv:1205.3005)."}, "notes": ["The bands, and so the gap, were made self-consistent with spin–orbit coupling, with no atom moved.", "The crystal has an inversion, which with time reversal keeps every level twofold, so no band's spins are split.", "The remaining notes are on the crystal's structure and ground state.", "The gap in r²SCAN+rVV10 is typically 20 to 30% too narrow, by our tests."], "structure": {"cell": {"a": 7.628}, "sites": [["K", "8c", 0.25, 0.25, 0.25], ["Se", "4a", 0, 0, 0]], "relaxed_in": "r²SCAN+rVV10", "starting_structure": "a measured one from the Crystallography Open Database"}, "values": {"r²SCAN_gap_without_the_coupling_eV": 2.59, "r²SCAN_gap_with_the_coupling_eV": 2.5, "valence_top_at": "X", "conduction_bottom_at": "Γ", "valence_spin_splitting_meV": 0, "valence_spin_splitting_coefficient_α_eV_Å": 0, "conduction_spin_splitting_meV": 0, "conduction_spin_splitting_coefficient_α_eV_Å": 0}, "ground_state": {"method": "r²SCAN+rVV10", "program": "dft", "energy_above_hull_meV_per_atom": 0, "magnetic_order": "none"}, "notes_on_the_results": {"notes": ["Without the coupling, neither edge is a threefold level that lies clear of the other bands, so no split-off energy is given."]}, "run_times": {"this_property": ["r²SCAN single point, 2 runs (3 atoms): 5 s (5×5×5 k-mesh) and 5 s (7×7×7 k-mesh) on 4 vCPUs (AMD EPYC).", "r²SCAN single point with band energies, 2 runs (3 atoms, 5×5×5 k-mesh): 3 s (bands at 30 k-points) and 4 s (bands at 12 k-points) on 4 vCPUs (AMD EPYC).", "r²SCAN+SOC single point with band energies (3 atoms, 5×5×5 k-mesh, with a search for the band edges over many further k-points): 4 s on 4 vCPUs (AMD EPYC).", "Together these used 84 vCPU-seconds."]}}